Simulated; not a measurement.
{"series": "Knocking atoms off bare TiN(100), then modified (N replaced by 3 Cl: 2 in the cell, or 2.8 per nm²), along the normal", "what_changes": "the kicked atoms", "about": "These values are gathered from the members' own records, and the series may have further members that aren't given here. A pair of members is compared in the methods that have both. The methods disagree on it if two put it in opposite orders, each by more than any stated margin, and it's otherwise too close to tell if one is within that margin. Signs are counted likewise. A percentage is null where the mean size is within the margin. Agreement between methods doesn't show that they're right.", "quantities": [{"quantity": "the least kick that takes it off, in eV", "methods_and_checks": ["Molecular dynamics in r²SCAN in VASP, on few k-points, with each threshold found to within 3%. Where surfaces are compared, each has one site, chosen for its few bonds to the host, and beside a foreign atom if any is. It needn't be the easiest site. A group's atoms all get the same velocity, and the threshold for a recoil of just one of them could be quite different. A sample was searched again in other functionals. Three thresholds in r²SCAN were checked against electron-beam damage. A threshold's largest part is the energy to free an atom, which was checked by 24 elements' cohesive energies, without zero-point or spin–orbit terms. In r²SCAN those are a mean of 0.36 eV (6%) off, and the differences between elements 0.51 eV (25%), of which 94% have the right sign. The three thresholds meet the marks that were set beforehand, and those differences miss theirs, of 20%. Neither check has a surface of this sort, so it's unchecked."], "members": [{"member": "Cl from atom 63, with 2 bonds to Ti", "note": "After a weaker kick it comes back while moving fast sideways, and might then bounce off. Its own record lists doubts.", "r²SCAN": 6.81}, {"member": "Cl from atom 65, with 3 bonds to Ti", "note": "Its own record lists doubts.", "r²SCAN": 5.09}, {"member": "N from atom 60, with 4 bonds to Ti", "r²SCAN": 11.5}, {"member": "Ti from atom 52, with 5 bonds to Cl and N", "r²SCAN": 9.52}, {"member": "TiCl from atom 52, with 5 bonds to Cl, N and Ti", "r²SCAN": 10.3}, {"member": "TiCl from atom 55, with 7 bonds to Cl, N and Ti", "note": "After a weaker kick it comes back while moving fast sideways, and might then bounce off.", "r²SCAN": 10.7}, {"member": "TiCl₂ from atom 55, with 8 bonds to N and Ti", "note": "After a weaker kick it comes back while moving fast sideways, and might then bounce off.", "r²SCAN": 10.9}, {"member": "TiCl₄ from atom 52, with 5 bonds to N and Ti", "r²SCAN": 8.24}]}, {"quantity": "the frozen removal energy, in eV", "methods_and_checks": ["In VASP, on few k-points. The energy to take the kicked atoms far away with every atom frozen, theirs and the slab's, as single points on the r²SCAN structure. The slab and the free atoms are each neutral, and each the lowest that a few starting spins led to. The other methods start from r²SCAN's electronic states, and only rVV10 has long-range dispersion. Nothing relaxes, so it's more than a desorption energy. It can't be measured."], "members": [{"member": "Cl from atom 63, with 2 bonds to Ti", "note": "Its own record lists doubts.", "r²SCAN": 4.93, "r²SCAN+rVV10": 5.11, "PBEsol": 5.18, "RPBE": 4.43}, {"member": "Cl from atom 65, with 3 bonds to Ti", "note": "Its own record lists doubts.", "r²SCAN": 4.85, "r²SCAN+rVV10": 5.04, "PBEsol": 4.98, "RPBE": 4.29}, {"member": "N from atom 60, with 4 bonds to Ti", "r²SCAN": 8.21, "r²SCAN+rVV10": 8.36, "PBEsol": 8.76, "RPBE": 7.72}, {"member": "Ti from atom 52, with 5 bonds to Cl and N", "r²SCAN": 9.83, "r²SCAN+rVV10": 10.07, "PBEsol": 11.09, "RPBE": 9.35}, {"member": "TiCl from atom 52, with 5 bonds to Cl, N and Ti", "r²SCAN": 7.78, "r²SCAN+rVV10": 8.19, "PBEsol": 8.91, "RPBE": 6.92}, {"member": "TiCl from atom 55, with 7 bonds to Cl, N and Ti", "r²SCAN": 6.71, "r²SCAN+rVV10": 7.27, "PBEsol": 8.08, "RPBE": 5.58}, {"member": "TiCl₂ from atom 55, with 8 bonds to N and Ti", "r²SCAN": 9.08, "r²SCAN+rVV10": 9.8, "PBEsol": 10.18, "RPBE": 7.4}, {"member": "TiCl₄ from atom 52, with 5 bonds to N and Ti", "r²SCAN": 7.43, "r²SCAN+rVV10": 8.18, "PBEsol": 7.32, "RPBE": 5.4}], "agreement": {"margin": 0.1, "all methods": {"on_each_member's_sign": {"agree": 8, "disagree": 0}, "on_each_pair's_order": {"agree": 23, "disagree": 3, "too_close_to_tell": 2}}, "r²SCAN+rVV10 against r²SCAN": {"on_each_member's_sign": {"agree": 8, "disagree": 0}, "on_each_pair's_order": {"agree": 26, "disagree": 0, "too_close_to_tell": 2}, "mean_difference": 0.4, "mean_absolute_difference_as_percent_of_the_mean_size": 5.4, "mean_absolute_difference_in_changes_between_members_as_percent_of_their_mean_size": 13.5}, "PBEsol against r²SCAN": {"on_each_member's_sign": {"agree": 8, "disagree": 0}, "on_each_pair's_order": {"agree": 25, "disagree": 2, "too_close_to_tell": 1}, "mean_difference": 0.71, "mean_absolute_difference_as_percent_of_the_mean_size": 10.0, "mean_absolute_difference_in_changes_between_members_as_percent_of_their_mean_size": 31.8}, "RPBE against r²SCAN": {"on_each_member's_sign": {"agree": 8, "disagree": 0}, "on_each_pair's_order": {"agree": 25, "disagree": 2, "too_close_to_tell": 1}, "mean_difference": -0.966, "mean_absolute_difference_as_percent_of_the_mean_size": 13.1, "mean_absolute_difference_in_changes_between_members_as_percent_of_their_mean_size": 31.4}}}]}